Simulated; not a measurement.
{"formula": "Sc5Pd4Cu", "space_group": "P4/mmm", "property": "orbital make-up of the electronic states", "method": {"name": "r²SCAN, with Löwdin's projections of the states", "program": "our DFT code", "known_error": "In our tests on 61 crystals, our DFT code and VASP agreed within 0.05 eV on a centre and 1 point on a share nine times in ten, but another choice of orbitals often changes a share by 10 to 60% of itself, and typically moves a centre by 0.1 eV, or by 0.3 for an early metal's d and 0.7 for a metal's p."}, "notes": ["Our DFT code projects the states on free atoms' orbitals, made orthogonal by Löwdin's method, and our own script averages over energy, so counts and shares are approximate.", "A shell's centre is the mean energy of the middle 80% of its filled states, over all its element's atoms, and its marks are the means around their 10% and 90% points. Its count includes its share of the bonds, so a formally empty shell has one too.", "Energies are from the Fermi level, and states are counted down to −12 eV, or −17 for Sc 3d. A shell may have gaps between its marks, so its centre is a mean and needn't be a level. Weight in a distant band can pull a mark far out, and the centre too.", "Densities of states are of both spins, and are converged to about 5%, except beside narrow peaks and in dips. Those at the Fermi level are averaged over about 0.1 eV, so beside a steep edge they take in its tail.", "The rest of the states lies in shells that aren't named, such as most elements' outer s, or in no orbital, as between the atoms. Most metals' empty p shells aren't projected on, so their neighbours' counts and shares take in part of that weight.", "The d shell of Sc is wide enough to take in part of the neighbours' states, so its weight in the filled states and at the Fermi level can be too high."], "structure": {"cell": {"a": 3.296, "c": 16.287}, "sites": [["Sc", "1a", 0, 0, 0], ["Sc", "2g", 0, 0, 0.2013], ["Sc", "2g", 0, 0, 0.4027], ["Pd", "2h", 0.5, 0.5, 0.1004], ["Pd", "2h", 0.5, 0.5, 0.3011], ["Cu", "1d", 0.5, 0.5, 0.5]], "relaxed_in": "r²SCAN", "starting_structure": "a calculated one from the Alexandria database"}, "values": {"filled_shells": {"Sc 3d": {"electrons_per_atom": 1.8, "centre_eV": -2.34, "lower_mark_eV": -4.5, "upper_mark_eV": -0.3}, "Pd 4d": {"electrons_per_atom": 9.3, "centre_eV": -3.73, "lower_mark_eV": -4.6, "upper_mark_eV": -2.6}, "Cu 3d": {"electrons_per_atom": 9.7, "centre_eV": -3.34, "lower_mark_eV": -3.9, "upper_mark_eV": -2.8}}, "states_at_the_fermi_level_per_eV_per_atom": 0.63, "mean_states_per_eV_per_atom_in_ranges_from_the_fermi_level": {"−1.5 to 0 eV": 0.5, "−0.3 to 0 eV": 0.56, "0 to 0.3 eV": 0.71, "0 to 1.5 eV": 1.1}, "shares_at_the_fermi_level_percent": {"Sc 3d": 57, "Pd 4d": 12, "Cu 3d": 2, "the rest": 30}, "states_at_the_fermi_level_per_eV_per_atom_of_its_element": {"Sc 3d": 0.71, "Pd 4d": 0.19, "Cu 3d": 0.12}}, "ground_state": {"method": "r²SCAN", "program": "our DFT code", "energy_above_hull_meV_per_atom": 0, "magnetic_order": "none"}, "notes_on_the_results": {"notes": ["Within 1.5 eV of the Fermi level the density of states, per eV and atom and averaged over about 0.1 eV, is highest (1.78) at +1.05 eV. It stays above half of that from +0.38 to +1.28 eV. Within 1.5 eV of the Fermi level it is lowest (0.34) at the lower end of that range."]}, "run_times": {"this_property": ["Our DFT code, r²SCAN single point with density of states (10 atoms, 363 k-points, 1,600-point k-mesh for the density of states): 25 s on 16 vCPUs (AMD EPYC)."]}}